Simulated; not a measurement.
{"formula": "Ca3Au8Bi", "space_group": "P3m1", "property": "relaxed structure and formation energy", "method": {"name": "r²SCAN", "program": "dft", "known_error": "On alloys and other crystals with few anions or none in our tests, it missed measured formation enthalpies by 0.05 eV per atom and volumes by 1.5% on average. Its competing phases and elements may have used any of our builds. Put on one zero, their energies agreed within 0.13 meV per atom in nine of ten, but about one magnetic run in fifty ended in another state."}, "notes": ["A learned potential took the relaxation's first steps, and DFT finished it. No distortion of lower symmetry was looked for, except any that an order of spins or orbitals brings, so the crystal may be unstable against one.", "The values with spin–orbit coupling rest on a further run, with no atom moved. All the others leave it out.", "The hull is built from a list of measured and predicted phases of these elements, in the same method. Most of those were relaxed by a learned potential and then loosely by DFT, which in a few left the potential's cell as it was.", "In our tests the cohesive energies of 22 transition metals missed by 0.4 eV per atom on average, and a compound carries its elements' errors in proportion.", "Without spin–orbit coupling, which lowers free atoms of Tl, Pb, Bi and Po, the cohesive energy is too high.", "The states at the Fermi level are averaged over about 0.1 eV.", "A label such as Ca1 counts that element's sites, in the structure's order.", "The formation energy is relative to fcc Ca, fcc Au and rhombohedral Bi.", "Our list of phases has no other structure of this formula, so none was compared."], "structure": {"cell": {"a": 5.609, "c": 9.39}, "sites": [["Ca", "1a", 0, 0, 0], ["Ca", "1a", 0, 0, 0.3915], ["Ca", "1b", "1/3", "2/3", 0.5419], ["Au", "1c", "2/3", "1/3", 0.4546], ["Au", "1c", "2/3", "1/3", 0.9581], ["Au", "3d", 0.4973, 0.5027, 0.2157], ["Au", "3d", 0.8359, 0.1641, 0.6978], ["Bi", "1b", "1/3", "2/3", 0.9105]], "relaxed_in": "r²SCAN", "before_relaxation": {"source": "a calculated one from the Alexandria database", "space_group": "P3m1", "cell": {"a": 5.651, "c": 9.523}, "sites": [["Ca", "1a", 0, 0, 0], ["Ca", "1a", 0, 0, 0.3937], ["Ca", "1b", "1/3", "2/3", 0.5467], ["Au", "1c", "2/3", "1/3", 0.457], ["Au", "1c", "2/3", "1/3", 0.9599], ["Au", "3d", 0.4973, 0.5027, 0.2163], ["Au", "3d", 0.8359, 0.1641, 0.7009], ["Bi", "1b", "1/3", "2/3", 0.9134]]}}, "values": {"formation_energy_eV_per_atom": -0.562, "energy_above_hull_meV_per_atom": 69, "cohesive_energy_eV_per_atom": 3.55, "band_gap_eV": 0.0, "states_at_fermi_level_per_eV_per_atom": 0.31, "unenhanced_sommerfeld_coefficient_mJ_per_K2_per_mol_of_atoms": 0.74, "density_g_per_cm3": 12.37, "volume_Å3_per_atom": 21.32, "magnetic_order": "none", "formation_energy_with_spin_orbit_eV_per_atom": -0.569, "band_gap_with_spin_orbit_eV": 0.0, "states_at_fermi_level_with_spin_orbit_per_eV_per_atom": 0.34, "dimensions_of_bonding": 3, "is_polar": true, "nearest_neighbours_Å": {"Au–Au": 2.76, "Ca–Au": 3.16, "Au–Bi": 3.27}, "neighbours": {"Ca1": "12 Au (6 at 3.26 and 6 at 3.46 Å), 3 Bi at 3.35 Å and 1 Ca at 3.68 Å", "Ca2": "12 Au (6 at 3.25 and 6 at 3.29 Å) and 4 Ca (3 at 3.53 and 1 at 3.68 Å)", "Ca3": "12 Au (6 at 3.16, 3 at 3.34 and 3 at 3.45 Å), 1 Bi at 3.46 Å and 3 Ca at 3.53 Å", "Au1": "6 Au (3 at 2.78 and 3 at 2.81 Å) and 6 Ca (3 at 3.29 and 3 at 3.34 Å) [icosahedron]", "Au2": "6 Au (3 at 2.93 and 3 at 2.95 Å), 3 Ca at 3.26 Å and 3 Bi at 3.27 Å [icosahedron]", "Au3": "6 Au at 2.76 to 2.93 Å, 5 Ca (2 at 3.25, 1 at 3.45 and 2 at 3.46 Å) and 1 Bi at 3.28 Å [icosahedron]", "Au4": "6 Au at 2.76 to 2.95 Å, 4 Ca (2 at 3.16, 1 at 3.26 and 1 at 3.29 Å) and 2 Bi at 3.44 Å [icosahedron]", "Bi": "12 Au (3 at 3.27, 3 at 3.28 and 6 at 3.44 Å) and 4 Ca (3 at 3.35 and 1 at 3.46 Å)"}, "lowest_mixture_of_other_formulas": [{"formula": "Ca2Au7", "space_group": "Cmcm", "share_of_atoms": 0.75, "formation_energy_eV_per_atom": -0.571, "structure_is_by_analogy": true}, {"formula": "CaAuBi", "space_group": "F-43m", "share_of_atoms": 0.25, "formation_energy_eV_per_atom": -0.813, "structure_is_from": "the Materials Project"}], "energy_above_that_mixture_meV_per_atom": 69}, "notes_on_the_results": {"notes": ["No lower state came from starting with parallel spins."]}, "run_times": {"relaxation_and_ground_state": ["The learned potential PET-MAD, first guess at the structure, which DFT may not use (12 atoms): 9 s on 4 vCPUs (Intel Xeon).", "r²SCAN single point, 5 runs (12 atoms): from 28 s (48 k-points, spin-polarised) to 64 s (450 k-points) on 4 vCPUs (Intel Xeon), summing to 3.6 min.", "r²SCAN relaxation, 2 runs (12 atoms): 13 s (196 k-points, 5 steps) and 24 s (450 k-points, 4 steps) on 16 vCPUs.", "r²SCAN single point with band energies (12 atoms, 240 k-points, bands at 117 k-points): 36 s on 16 vCPUs (Intel Xeon).", "r²SCAN single point with density of states (12 atoms, 75 k-points, 600-point k-mesh for the density of states): 10 s on 16 vCPUs (AMD EPYC).", "r²SCAN+SOC single point with density of states (12 atoms, 75 k-points, 600-point k-mesh for the density of states): 24 s on 16 vCPUs (AMD EPYC).", "Together these used 43 vCPU-minutes."]}}